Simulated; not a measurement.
{"formula": "Na2SrVO(PO4)2", "space_group": "Pnma", "property": "Bader charges", "method": {"name": "r²SCAN+U (U = 1 eV on V), with Bader's analysis of the density", "program": "our DFT code", "known_error": "In our tests on over 100 crystals, our DFT code's and VASP's mean charges of an element differed by 0.01 e in the median, and by about 0.3 e at most, in perchlorates, where our DFT code's match a calculation with all the electrons."}, "notes": ["Sites are numbered by element in the order of the structure's list, and are given only where an element's atoms differ by 0.05 e or more.", "A Bader charge is not an oxidation state: in a salt it's usually smaller, and in an alloy it also counts how the atoms share the space.", "Our own script averages the atoms' charges, and gives any maximum of the density on a bond between two like atoms of a non-metal or metalloid to those atoms.", "The remaining notes are on the crystal's structure and ground state.", "r²SCAN+U can choose the wrong magnetic order, or give one to a crystal that really has none.", "A U can give moments to a compound with one d electron that really has none, as it does the metal SrVO₃, and VO₂, whose ions really pair."], "caution": "The crystal's structure or ground state is in some doubt; see the notes after the results.", "structure": {"cell": {"a": 10.631, "b": 6.619, "c": 10.264}, "sites": [["Na", "8d", 0.2169, 0, 0.1358], ["Sr", "4c", 0.0571, 0.25, 0.4026], ["V", "4c", 0.0281, 0.25, 0.8109], ["P", "4c", 0.315, 0.25, 0.9165], ["P", "4c", 0.413, 0.25, 0.3688], ["O", "4c", 0.1033, 0.25, 0.6742], ["O", "4c", 0.1703, 0.25, 0.9324], ["O", "4c", 0.2844, 0.25, 0.3007], ["O", "4c", 0.3521, 0.25, 0.7713], ["O", "4c", 0.4014, 0.25, 0.5176], ["O", "8d", 0.0076, 0.564, 0.8203], ["O", "8d", 0.1319, 0.5657, 0.4867]], "relaxed_in": "r²SCAN+U (U = 1 eV on V)", "starting_structure": "a calculated one from the Materials Project"}, "values": {"mean_charges_e": {"Na": 0.89, "Sr": 1.68, "V": 2.2, "P": 3.87, "O": -1.49}, "charges_of_unlike_sites_e": {"O1": -0.92, "O2": -1.52, "O3": -1.6, "O4": -1.54, "O5": -1.57, "O6": -1.53, "O7": -1.59}, "mean_basin_volumes_Å3": {"Na": 8.1, "Sr": 16.3, "V": 7.5, "P": 2.8, "O": 15.0}}, "ground_state": {"method": "r²SCAN+U", "program": "our DFT code", "energy_above_hull_meV_per_atom": 0, "magnetic_order": "ferromagnetic", "kind_of_order_is_decided_in_this_method": false}, "notes_on_the_results": {"notes": ["The remaining notes are on the crystal's structure and ground state.", "The magnetic order is undecided, since the lowest states are too close to rank with confidence."]}, "run_times": {"this_property": ["Our DFT code, r²SCAN+U single point with Bader charges (60 atoms, 54 k-points, spin-polarised): 1.9 min on 16 vCPUs (AMD EPYC)."]}}